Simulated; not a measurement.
{"property": "core-level binding energies and their shifts (XPS)", "surface": "bare cubic TaN(100), distorted", "species": "XeF2 (xenon difluoride), after a reaction on the surface. It is split into Xe (bonded to the surface's Ta) and 2 × F (bonded to the surface's Ta). Within the adsorbate 2 Xe–F bonds opened.", "structure_from": "r²SCAN+rVV10 in our DFT code relaxed it, after a search with a learned potential. That search was for the whole adsorbate and met this product on the way, so other products may lie lower, and the barrier to it wasn't calculated. In that functional it lies at -9.03 eV from the clean slab and the free adsorbate.", "series": ["Core levels of the products of the adsorption of fluorinating gases on bare cubic TaN(100), distorted, changing the gas"], "slab": "The slab was cut from the bulk crystal, with 3 atomic layers. The lowest is held at the bulk's places. The best arrangements from annealing with the learned potential PET-MAD-S were at most 0.01 eV lower in DFT. Here its cell has 48 Ta, 48 N, Xe and 2 F in all, on 1.54 nm², which makes 0.65 of the added species per nm². Real cubic TaN has vacancies. This perfect, thin slab distorts, which lifts one top N in four and lowers the energy by about 0.17 eV for each top Ta. That pattern is this cell's, not a measured one, and an adsorbate can change it. The clean face is metastable, as a rearranged form of a slab of 64 atoms lies about 0.9 eV lower in r²SCAN+rVV10.", "definition": "A binding energy is the energy that takes one electron out of that atom's core shell, with the other electrons relaxed and the nuclei held, as in the main line of an X-ray photoelectron spectrum (XPS). It counts from the Fermi level. For a shift from a gas, the clean face's work function is added. A shift is this line less the other, so that a positive one is a higher binding energy. Its initial-state part is the change in the depth of the shell's Kohn–Sham level without a hole, and its final-state part is the rest, which is negative where the hole is better screened. Satellites, multiplets and vibrations are left out.", "method": "Plane-wave PAW DFT in VASP 6.6.1, in r²SCAN, RPBE and PBEsol, all on that one structure, with a cutoff of 450 eV, real-space projectors, Gaussian smearing of 0.15 eV, a Γ-centred 3×3 mesh, and the Coulomb kernel cut off across the vacuum. The PAW files are Ta_pv, N_GW, Xe_GW and F. Each energy is the difference of two self-consistent total energies, with and without the hole (ΔSCF). The hole is spherical and has no spin, and the rest of the core is frozen. The runs have no spin. The electron goes to the Fermi level. Our own classical correction, for a charge and its mirror image with the calculated dipole, takes out the repulsion of the hole's periodic images. Charges are Bader's, from critic2, and count the hole's own. They're only a rough guide to a shift, since a hole makes its atom's basin swell, and the border between two atoms of one element moves easily. So a species' gain of Bader electrons overstates what the hole draws from the slab, most of all where its atom is bonded to the surface. A bond here is a distance within about 0.4 Å of the sum of two covalent radii.", "scale": "The calculation gives only differences, so each functional is made to match one measured line of each element, which no shift depends on: Xe 3d5/2 at 676.7 eV in Xe gas (as given by Schippers et al., 2014); F 1s at 694.31 eV in HF gas (as given by Beach, 1985); Ta 4f7/2 at 21.6 eV from the Fermi level in tantalum (as given by the X-Ray Data Booklet); N 1s at 405.52 eV in NH3 gas (as given by Jana and Herbert, 2023).", "known_errors": "Our lab check was on faces of metals, clean and with atoms or small molecules. r²SCAN missed 19 measured shifts of the substrate's own top atoms by 0.07 eV on average, or 20% of their mean size (RPBE by 0.06 eV and PBEsol by 0.06 eV), and by 0.1 at most, and had the right sign in 15 of the 15 of 0.2 eV or more. It missed 34 binding energies by 0.20 eV on average, or 0.05% (RPBE by 0.26 eV and PBEsol by 0.27 eV), and by 0.7 at most. In a change of those from one species or surface to another it missed by 0.29 eV, or 23% of the changes' mean size. That met our own marks. It had no case like this one, with such a species on this sort of substrate, so these values' errors may be larger. The scale of Ta is set in a metallic crystal, and carries over to other materials less well. On such scales r²SCAN's binding energies of gases were off from measurements by -0.1 to +0.1 eV for Sn, -1.2 to -0.3 eV for Ti, -1.1 to -0.3 eV for Cr, +0.3 to +0.4 eV for Fe and +0.2 to +0.9 eV for Co (at most 0.3%), and no other element was tested. A distance between such a line and another element's has that error too, and shifts between like compounds should be surer. On the molecules by which we chose the PAW files, r²SCAN's shifts differed on average from those of all-electron PySCF, whose whole core relaxes, by 0.04 eV for Xe (1%; 2 molecules; 0.05 eV in the final-state part alone), 0.03 eV for F (3%; 8 molecules; 0.01 eV in the final-state part alone), 0.19 eV for Ta (6%; 3 molecules; 0.07 eV in the final-state part alone) and 0.04 eV for N (1%; 8 molecules; 0.02 eV in the final-state part alone). In tests on Al, Cu or Ru, a line moved by 0.02 eV on average and 0.07 at most with the holes twice as far apart, at the same coverage (6 holes, in PBEsol); by 0.01 eV on average and 0.02 at most with a finer k-mesh (6 holes, in PBEsol); by 0.04 eV on average and 0.14 at most with a cutoff of 600 eV and exact projectors (6 holes, in r²SCAN). At the top of a tall species the holes' distance moved one by 0.11 eV. No thicker slab of a metal was tested. No shift of a surface species from a free molecule was checked against measurements, and such a one also has the error of the face's vacuum level. The lines are for this coverage, and include the field of the species in the other cells. In three PBEsol tests outside metals, a quarter of the coverage moved a line by 0.14 to 0.37 eV, or 14 to 27% of the species' change to the vacuum level. A line also depends on its structure: bonds 0.02 Å shorter moved one molecule's Hf 4f by 0.22 eV.", "substrate": {"about": "Its own lines are of a hole in a supercell of 128 atoms of the bulk crystal, at the slab's calculated lattice. The scales' crystals have lattices of their own, so even a pure metal's line can differ a little from the one that sets its scale.", "doubt": "Ta's levels in the clean slab's middle lie 0.8 eV higher than the bulk's, from the Fermi level in r²SCAN. So the slab is probably too thin, or too distorted, and its lines and shifts may be off by as much.", "binding_energy_eV": {"Ta 4f7/2": {"r²SCAN": 24.02, "RPBE": 23.92, "PBEsol": 23.89}, "N 1s": {"r²SCAN": 398.42, "RPBE": 398.45, "PBEsol": 398.64}}, "clean_face's_work_function_eV": {"r²SCAN": 3.28, "RPBE": 3.18, "PBEsol": 3.49}, "work_function_with_the_species_in_r²SCAN_eV": 3.57}, "lines": [{"line": "Xe 3d5/2", "atom": "Xe1", "which_is": "Xe, bonded to Ta of the surface", "atoms_like_it_with_itself": 1, "bond_lengths_ang": {"surface Ta": [3.16]}, "height_over_the_clean_face's_outermost_heavy_atom_ang": 2.5, "binding_energy_eV": {"r²SCAN": 671.44, "RPBE": 671.37, "PBEsol": 671.18}, "shifts": [{"from": "free XeF2's Xe bonded to 2 F", "eV": {"r²SCAN": -4.9, "RPBE": -4.92, "PBEsol": -4.81}, "initial-state_part_in_r²SCAN_eV": -2.84, "final-state_part_in_r²SCAN_eV": -2.06}], "in_r²SCAN": {"bader_charge_without_and_with_the_hole_e": [0.05, 0.81], "species'_gain_of_bader_electrons_with_the_hole": 0.31, "correction_for_the_hole's_images_already_included_eV": -0.07}}, {"line": "F 1s", "atom": "F2", "which_is": "F, bonded to Ta of the surface", "atoms_like_it_with_itself": 2, "bond_lengths_ang": {"surface Ta": [1.92]}, "height_over_the_clean_face's_outermost_heavy_atom_ang": 1.4, "binding_energy_eV": {"r²SCAN": 684.33, "RPBE": 684.28, "PBEsol": 684.3}, "shifts": [{"from": "free XeF2's F bonded to Xe", "eV": {"r²SCAN": -3.73, "RPBE": -3.82, "PBEsol": -3.67}, "initial-state_part_in_r²SCAN_eV": -1.5, "final-state_part_in_r²SCAN_eV": -2.23}], "in_r²SCAN": {"bader_charge_without_and_with_the_hole_e": [-0.71, -0.01], "species'_gain_of_bader_electrons_with_the_hole": 0.33, "correction_for_the_hole's_images_already_included_eV": -0.01}}, {"line": "Ta 4f7/2", "atom": "Ta3", "which_is": "surface Ta bonded to 5 N, and to F of the species", "atoms_like_it_with_itself": 2, "bond_lengths_ang": {"N": [2.19, 2.2, 2.22, 2.28, 2.33], "species F": [1.92]}, "height_over_the_clean_face's_outermost_heavy_atom_ang": -0.5, "binding_energy_eV": {"r²SCAN": 24.33, "RPBE": 24.14, "PBEsol": 24.1}, "shifts": [{"from": "the substrate's own line", "eV": {"r²SCAN": 0.31, "RPBE": 0.23, "PBEsol": 0.2}, "initial-state_part_in_r²SCAN_eV": 0.15, "final-state_part_in_r²SCAN_eV": 0.16}], "in_r²SCAN": {"bader_charge_without_and_with_the_hole_e": [2.17, 1.68], "range_of_the_like_atoms'_initial-state_shifts_from_this_one_eV": [0.0, 0.13], "correction_for_the_hole's_images_already_included_eV": 0.0}}, {"line": "Ta 4f7/2", "atom": "Ta4", "which_is": "surface Ta bonded to 5 N, and to Xe of the species", "atoms_like_it_with_itself": 1, "bond_lengths_ang": {"N": [2.15, 2.16, 2.19, 2.24, 2.32], "species Xe": [3.16]}, "height_over_the_clean_face's_outermost_heavy_atom_ang": -0.7, "binding_energy_eV": {"r²SCAN": 23.99, "RPBE": 23.84, "PBEsol": 23.82}, "shifts": [{"from": "the substrate's own line", "eV": {"r²SCAN": -0.03, "RPBE": -0.08, "PBEsol": -0.07}, "initial-state_part_in_r²SCAN_eV": -0.1, "final-state_part_in_r²SCAN_eV": 0.07}], "in_r²SCAN": {"bader_charge_without_and_with_the_hole_e": [1.84, 1.34], "correction_for_the_hole's_images_already_included_eV": 0.0}}], "agreement_of_the_functionals": {"shifts_whose_sign_they_agree_on": 3, "shifts_whose_sign_they_disagree_on": 0, "other_shifts_within_0.1_eV_of_zero_in_one_or_more": 1, "their_mean_span": "0.10 eV, or 5% of the shifts' mean size"}, "clean_face's_top_atoms'_binding_energies_in_r²SCAN_eV": ["Ta bonded to 5 N, 0.7 Å deep: 23.85"], "structure": {"about": "In Å, with z along the outward normal. The atoms with lines are numbered, and the rest of the species and the slab's nearest atoms follow.", "cell_ang": [[12.409, 0.0, 0.0], [0.0, 12.409, 0.0], [0.0, 0.0, 18.0]], "atoms": ["Xe1 0.00 0.00 0.00", "F2 -0.01 -3.08 -1.08", "Ta3 3.13 0.13 -2.98", "Ta4 0.19 0.01 -3.16", "F 3.27 0.11 -1.06", "Ta 0.16 -3.12 -2.99", "N 0.07 0.26 -5.29", "N 1.54 1.64 -2.74", "N 1.71 -1.54 -2.91", "N 4.78 1.61 -3.06", "N -1.46 -1.50 -3.03", "N 3.20 -0.11 -5.24", "N -1.50 1.60 -3.06", "N 4.77 -1.52 -3.05", "N 1.63 -4.69 -2.69", "Ta 1.49 -1.49 -5.18", "Ta 1.77 1.58 -5.09", "Ta 3.11 3.05 -3.16", "Ta -1.24 -1.50 -5.23", "N -1.50 -4.62 -3.07", "Ta 4.59 1.60 -5.26", "Ta 0.16 3.18 -3.18", "Ta -1.67 1.60 -5.23", "Ta 6.42 -0.06 -3.15", "Ta 4.89 -1.48 -5.27", "Ta 3.09 -3.18 -3.16", "Ta -3.14 -0.02 -3.17"]}, "run_times": ["the ground state of a slab in VASP, in PBEsol and then RPBE and then r²SCAN (99 atoms): 2,555 s on 16 vCPUs (AMD EPYC).", "a core hole of a slab in VASP, in PBEsol and then RPBE and then r²SCAN, 4 runs (99 atoms): 1,650 to 2,188 s each on 16 vCPUs (AMD EPYC)."]}